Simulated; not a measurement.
{"formula": "Hf3Zr3AuSb2", "space_group": "P-62m", "property": "relaxed structure and formation energy", "method": {"name": "r²SCAN", "program": "our DFT code", "known_error": "On compounds other than oxides and halides in our tests, it missed measured formation enthalpies by 0.06 eV per atom and volumes by 1.6% on average. Its competing phases and elements may have used any of our builds. Put on one zero, their energies agreed within 0.13 meV per atom in nine of ten, but about one magnetic run in fifty ended in another state."}, "notes": ["A learned potential took the relaxation's first steps, and DFT finished it. No distortion of lower symmetry was looked for, except any that an order of spins or orbitals brings, so the crystal may be unstable against one.", "The values with spin–orbit coupling rest on a further run, with no atom moved. All the others leave it out. In our tests on six compounds, our DFT code and VASP differed by 0.01 eV per atom on average in the coupling's effect on the formation energy.", "The hull is built from a list of measured and predicted phases of these elements, in the same method. Most of those were relaxed by a learned potential and then loosely by DFT, which in a few left the potential's cell as it was.", "In our tests the cohesive energies of 22 transition metals missed by 0.4 eV per atom on average, and a compound carries its elements' errors in proportion.", "The states at the Fermi level are averaged over about 0.1 eV.", "The formation energy is relative to hcp Hf, ω-Zr (lower in r²SCAN than its usual form), fcc Au and rhombohedral Sb.", "Our list of phases has no other structure of this formula, so none was compared."], "structure": {"cell": {"a": 7.747, "c": 3.784}, "sites": [["Hf", "3f", 0.2517, 0, 0], ["Zr", "3g", 0.5934, 0, 0.5], ["Au", "1b", 0, 0, 0.5], ["Sb", "2c", "1/3", "2/3", 0]], "relaxed_in": "r²SCAN", "before_relaxation": {"source": "a calculated one from the Open Quantum Materials Database", "space_group": "P-62m", "cell": {"a": 7.771, "c": 3.768}, "sites": [["Hf", "3f", 0.2531, 0, 0], ["Zr", "3g", 0.5939, 0, 0.5], ["Au", "1b", 0, 0, 0.5], ["Sb", "2c", "1/3", "2/3", 0]]}}, "values": {"formation_energy_eV_per_atom": -0.64, "energy_above_hull_meV_per_atom": 0, "cohesive_energy_eV_per_atom": 5.6, "band_gap_eV": 0.0, "states_at_fermi_level_per_eV_per_atom": 0.55, "unenhanced_sommerfeld_coefficient_mJ_per_K2_per_mol_of_atoms": 1.29, "density_g_per_cm3": 10.55, "volume_Å3_per_atom": 21.85, "magnetic_order": "none", "formation_energy_with_spin_orbit_eV_per_atom": -0.66, "band_gap_with_spin_orbit_eV": 0.0, "states_at_fermi_level_with_spin_orbit_per_eV_per_atom": 0.54, "dimensions_of_bonding": 3, "is_polar": false, "nearest_neighbours_Å": {"Hf–Au": 2.72, "Hf–Sb": 2.95, "Zr–Sb": 3.02}, "neighbours": {"Hf": "2 Au at 2.72 Å, 2 Sb at 2.95 Å, 6 Zr (2 at 3.25 and 4 at 3.34 Å) and 4 Hf (2 at 3.38 and 2 at 3.78 Å)", "Zr": "4 Sb at 3.02 Å, 1 Au at 3.15 Å, 6 Hf (2 at 3.25 and 4 at 3.34 Å) and 2 Zr at 3.78 Å", "Au": "6 Hf at 2.72 Å and 3 Zr at 3.15 Å", "Sb": "3 Hf at 2.95 Å and 6 Zr at 3.02 Å"}, "shortest_distances_of_other_pairs_Å": {"Au–Au": 3.78, "Sb–Sb": 3.78}, "lowest_mixture_of_other_formulas": [{"formula": "Zr2Sb", "space_group": "I4/mmm", "share_of_atoms": 0.361, "formation_energy_eV_per_atom": -0.745, "structure_is_from": "the Materials Project"}, {"formula": "Hf2Au", "space_group": "I4/mmm", "share_of_atoms": 0.333, "formation_energy_eV_per_atom": -0.461, "structure_is_from": "the Materials Project"}, {"formula": "Zr10Sb7", "space_group": "P-31m", "share_of_atoms": 0.157, "formation_energy_eV_per_atom": -0.831, "structure_is_from": "our own calculations"}, {"formula": "Hf3Sb", "space_group": "I-4", "share_of_atoms": 0.148, "formation_energy_eV_per_atom": -0.439, "structure_is_from": "the Materials Project"}], "energy_above_that_mixture_meV_per_atom": -22}, "notes_on_the_results": {"notes": ["No lower state came from starting with parallel or opposed spins."]}, "run_times": {"relaxation_and_ground_state": ["The learned potential PET-MAD, first guess at the structure, which DFT may not use (9 atoms): 13 s on 4 vCPUs (AMD EPYC).", "Our DFT code, r²SCAN single point, 10 runs (9 atoms): from 16 s (225 k-points, light settings) to 52 s (225 k-points, spin-polarised, light settings) on 4 vCPUs (AMD EPYC), summing to 4.6 min.", "Our DFT code, r²SCAN single point, 4 runs (18 atoms, spin-polarised, light settings): from 21 s (5×5×5 k-mesh) to 45 s (180 k-points) on 16 vCPUs (AMD EPYC), summing to 2.2 min.", "Our DFT code, r²SCAN relaxation (9 atoms, 250 k-points, 5 steps): 39 s on 4 vCPUs (AMD EPYC).", "Our DFT code, r²SCAN single point with band energies (9 atoms, 275 k-points, bands at 128 k-points): 16 s on 16 vCPUs (AMD EPYC).", "Our DFT code, r²SCAN single point with density of states (9 atoms, 128 k-points, 1,024-point k-mesh for the density of states): 36 s on 4 vCPUs (AMD EPYC).", "Our DFT code, r²SCAN+SOC single point with density of states (9 atoms, 128 k-points, 1,024-point k-mesh for the density of states): 33 s on 16 vCPUs (AMD EPYC).", "Together these used 73 vCPU-minutes."]}}